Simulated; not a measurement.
{"material": "amorphous Sb₃₉Ag₅Se₅₆", "nominal_atomic_percent": {"Ag": 5.0, "Sb": 39.0, "Se": 56.0}, "how_its_cells_were_made": "The learned potential PET-MAD-S 1.6 cooled 6 melts of about 100 atoms (starting temperature 1100 to 1200 K) at 8.3 to 9.3 K/ps, under 1 GPa and with its pressure corrected to DFT's, to 45% of their starting temperature, and then to 300 K in a few ps. VASP, in r²SCAN+rVV10 without spin, then relaxed each glass's atoms and volume at 0 K. The melts were cooled under a load, which was chosen to bring six trial glasses near their measured densities. So fast a quench leaves more disorder than a real glass has, and the composition may really crystallise or unmix.", "cell": "Number 4 of 6. One cell's values scatter about the glass's.", "atoms_in_the_cell": {"Ag": 5, "Sb": 39, "Se": 56}, "structure": {"method": "A learned potential's quench, last relaxed in r²SCAN+rVV10 by our DFT code.", "cubic_cell_side_angstrom": 14.345, "positions_angstrom": {"Ag": [[7.61, 3.6, 13.74], [8.56, 9.9, 4.27], [0.58, 6.13, 7.31], [5.84, 2.97, 4.24], [0.8, 10.19, 1.35]], "Sb": [[1.25, 11.99, 4.5], [3.32, 13.38, 0.49], [4.18, 4.86, 1.69], [1.27, 1.21, 7.32], [0.32, 0.04, 3.14], [7.58, 6.94, 2.05], [11.49, 3.13, 2.21], [3.41, 4.63, 6.73], [1.38, 11.43, 8.46], [10.9, 7.68, 0.51], [9.56, 7.92, 7.2], [5.93, 4.16, 9.85], [2.18, 10.45, 12.06], [7.92, 14.11, 4.76], [12.94, 9.28, 6.07], [12.08, 2.87, 12.91], [8.18, 12.15, 7.8], [1.86, 6.24, 11.11], [11.46, 12.59, 4.56], [5.83, 0.55, 11.39], [8.96, 12.73, 12.34], [4.57, 12.08, 6.56], [12.81, 12.84, 11.96], [9.45, 10.95, 10.14], [13.29, 8.55, 10.76], [5.61, 8.11, 6.17], [12.69, 4.22, 7.13], [8.69, 3.77, 5.02], [6.88, 7.4, 11.91], [10.54, 6.11, 11.17], [13.99, 6.85, 3.05], [3.84, 8.59, 2.63], [7.38, 10.56, 13.4], [7.94, 1.62, 8.27], [12.29, 0.93, 9.04], [5.04, 8.89, 10.18], [0.86, 3.08, 1.65], [7.58, 0.02, 0.84], [1.42, 2.04, 12.16]], "Se": [[6.38, 12.06, 0.94], [2.07, 4.03, 13.77], [10.06, 4.01, 7.26], [11.07, 12.0, 13.67], [0.6, 4.6, 3.81], [6.26, 14.03, 8.54], [0.71, 7.84, 5.26], [11.85, 6.91, 9.08], [5.5, 7.87, 0.71], [13.3, 1.8, 6.17], [4.38, 6.02, 8.77], [13.83, 1.12, 13.76], [0.81, 12.84, 1.09], [6.76, 9.42, 8.14], [10.11, 2.23, 0.15], [6.66, 4.22, 2.03], [13.9, 6.53, 12.3], [14.28, 12.72, 6.64], [1.42, 7.68, 1.35], [6.14, 0.44, 3.0], [8.93, 6.01, 14.29], [12.58, 3.49, 9.62], [2.79, 10.14, 6.65], [10.74, 8.5, 12.3], [12.21, 13.97, 2.52], [12.75, 10.46, 3.7], [3.33, 2.58, 2.63], [8.27, 6.46, 9.93], [11.89, 11.74, 9.69], [5.87, 1.55, 13.9], [5.87, 9.97, 4.4], [8.03, 1.98, 10.92], [3.18, 8.04, 12.53], [3.51, 10.84, 14.25], [10.14, 5.08, 3.3], [3.35, 13.54, 4.78], [9.23, 9.27, 1.63], [2.75, 14.05, 12.37], [4.13, 2.32, 10.45], [1.54, 3.72, 8.37], [10.09, 10.43, 6.48], [1.21, 7.93, 9.22], [14.15, 10.28, 13.0], [9.77, 1.54, 4.18], [4.94, 2.62, 6.61], [9.17, 12.4, 3.24], [11.14, 0.6, 11.39], [4.15, 6.37, 3.92], [3.31, 13.1, 8.71], [12.8, 4.75, 0.63], [11.46, 7.26, 5.47], [7.82, 6.94, 5.42], [5.86, 11.15, 11.29], [5.63, 5.13, 12.28], [9.81, 14.26, 7.59], [0.44, 0.22, 9.65]]}}, "density": {"method": "The volume that VASP's r²SCAN+rVV10 gave after the learned potential's quench.", "known_error": "It was about 4% under the measured density in 32 chalcogenide glasses and films.", "g_per_cm3": 5.46}, "thermal_conductivity": {"method": "Calculated by the harmonic theory of Allen and Feldman, in r²SCAN+rVV10 without spin, by our plane-wave PAW DFT code. That relaxed the cell's atoms again at its volume, to 0.003 eV/Å, and found its force constants by perturbation theory, at 420 eV and Γ. They were interpolated to 4×4×4 wavevectors, with the long-ranged forces of the Born charges. A mode's diffusivity sums its couplings to the others by the heat flux, and we gave that sum's delta function a Gaussian's standard deviation of 0.32 meV, which is four spacings of the lower half of the modes. The modes have Bose–Einstein statistics, and the structure is frozen at every temperature. Anharmonicity, the long free paths of sound waves, any electrons' heat and a film's interfaces are left out.", "known_error": "It usually reads low, and it failed its check on changes. For about 35 chalcogenide glasses and films at room temperature, it gave a median of about 0.75 of the measured value, and 0.6 to 1.15 for eight in ten. Most bulk selenides read about 0.7, as did Ge₂Sb₂Te₅, the best-measured film, while one laboratory's films and two Te-rich glasses mostly read high. It followed the changes among bulk Ge–Ga–Se glasses, but among like tellurides it did worse than assuming none. Other temperatures are unchecked, and many such glasses soften or crystallise below 600 K.", "cautions": ["Some of these results are doubtful; see the notes after them."], "at_300_k_w_per_m_k": 0.181, "along_x_y_and_z_at_300_k_w_per_m_k": [0.193, 0.175, 0.173], "by_temperature_w_per_m_k": {"100 K": 0.16, "150 K": 0.172, "200 K": 0.177, "250 K": 0.179, "300 K": 0.181, "400 K": 0.182, "500 K": 0.183, "600 K": 0.183}, "notes_on_the_results": {"cautions": ["In this cell, some interpolated modes away from Γ are imaginary, and are left out."]}}, "dielectric_response": {"method": "Perturbation theory in r²SCAN+rVV10 by our DFT code, on one shifted k-point, with the ions' part from the harmonic modes at Γ. One soft mode can dominate that part in a cell.", "known_error": "These weren't checked against measurements, and defect levels in a quenched cell's gap can inflate them. In 99 chalcogenide cells the electronic constant was a median 6% above that of a method in VASP, and the static one 9%.", "electronic_dielectric_constant": 11.2, "static_dielectric_constant": 25.8, "mean_born_charges_e": {"Ag": 1.27, "Sb": 2.96, "Se": -2.17}}, "run_times": ["r²SCAN+rVV10 relaxation, perturbation theory with a field and Allen–Feldman sums in our DFT code (100 atoms): 4,328 s on 16 vCPUs (AMD EPYC)."]}